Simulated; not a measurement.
{"material": "amorphous Si₆₂B₃₀C₈ at 2.505 g/cm³", "nominal_atomic_percent": {"B": 30.0, "C": 8.0, "Si": 62.0}, "how_its_cells_were_made": "Learned potentials (NEPs) cooled 6 melts of about 100 atoms (starting temperature 2600 to 3600 K) at 5.8 to 30 K/ps, at the stated density. Of several coolings of each, the amorphous one of lowest energy was annealed by the learned potential PET-MAD. The amorphous ones were 4 from NEP89 and 2 from the NEP fitted to PBEsol. VASP, in r²SCAN+rVV10 without spin, then relaxed each glass's atoms at 0 K. Springs hindered gas molecules from forming while it was hot. The density is an input. So fast a quench leaves far more dangling bonds than a real film has, and the composition may really crystallise or unmix.", "cell": "Number 2 of 6. One cell's values scatter about the glass's.", "atoms_in_the_cell": {"B": 30, "C": 8, "Si": 62}, "structure": {"method": "A learned potential's quench, last relaxed in r²SCAN+rVV10 by our DFT code.", "cubic_cell_side_angstrom": 11.274, "positions_angstrom": {"B": [[8.82, 2.47, 8.42], [7.55, 0.97, 11.02], [8.04, 3.41, 3.65], [8.07, 2.97, 6.8], [0.14, 7.26, 7.19], [3.59, 11.18, 10.95], [9.05, 9.79, 5.14], [1.33, 2.45, 5.93], [8.71, 2.01, 5.58], [8.24, 11.24, 1.04], [1.45, 7.44, 6.09], [8.87, 1.64, 0.68], [4.81, 3.21, 9.89], [4.22, 0.51, 4.83], [8.09, 8.85, 4.09], [9.1, 9.82, 0.6], [10.2, 0.44, 8.97], [11.18, 8.06, 5.65], [5.86, 3.65, 8.58], [1.27, 5.93, 6.99], [7.63, 2.74, 0.23], [5.93, 8.03, 0.26], [7.88, 1.71, 4.04], [11.07, 10.38, 8.28], [10.91, 0.7, 3.63], [3.58, 0.8, 2.21], [7.62, 1.42, 7.23], [10.83, 10.61, 6.59], [6.63, 9.23, 3.33], [6.36, 2.86, 7.12]], "C": [[0.91, 7.11, 4.66], [10.59, 9.51, 5.46], [2.64, 0.48, 0.88], [3.07, 0.6, 3.72], [10.3, 2.0, 8.91], [4.18, 1.02, 6.29], [6.64, 4.05, 3.21], [5.12, 1.32, 2.02]], "Si": [[8.85, 7.73, 9.34], [0.39, 4.1, 6.74], [5.56, 5.62, 3.68], [10.46, 9.06, 1.87], [7.6, 9.3, 8.16], [4.76, 9.65, 0.55], [8.14, 0.24, 9.07], [5.12, 6.66, 10.31], [5.7, 1.96, 0.3], [5.51, 0.78, 7.6], [8.97, 5.43, 9.17], [3.42, 8.68, 2.32], [10.63, 10.53, 10.62], [11.01, 4.93, 10.18], [7.86, 8.02, 6.03], [10.64, 6.08, 4.25], [5.89, 6.67, 5.95], [2.69, 4.25, 1.11], [9.13, 1.04, 2.66], [9.36, 4.4, 7.08], [8.24, 6.23, 1.23], [3.05, 7.24, 9.47], [10.67, 1.22, 5.6], [4.95, 2.65, 5.63], [0.08, 10.07, 3.76], [1.78, 10.59, 7.79], [2.91, 3.11, 8.86], [3.27, 9.73, 9.44], [4.8, 8.73, 6.09], [0.27, 6.99, 1.5], [1.53, 1.61, 4.14], [0.13, 2.33, 2.51], [10.54, 1.64, 10.79], [7.62, 3.59, 9.66], [5.78, 10.47, 4.69], [0.5, 3.18, 8.9], [7.92, 8.24, 0.09], [9.03, 7.37, 3.15], [3.06, 5.19, 7.46], [1.93, 7.0, 3.1], [1.32, 10.28, 0.83], [2.91, 3.85, 5.39], [6.83, 4.28, 1.32], [9.65, 6.6, 6.34], [3.18, 5.02, 3.36], [2.58, 1.42, 7.17], [10.01, 4.05, 3.21], [11.01, 8.41, 8.83], [1.48, 2.09, 0.59], [4.38, 1.22, 9.63], [5.33, 9.68, 8.11], [7.82, 0.12, 5.47], [5.38, 5.59, 8.08], [6.26, 10.95, 1.86], [10.24, 5.1, 1.11], [4.78, 4.56, 0.11], [1.67, 5.96, 10.95], [2.43, 10.06, 3.9], [1.25, 8.36, 10.74], [5.68, 7.73, 2.33], [2.55, 9.12, 6.09], [5.97, 2.26, 3.53]]}}, "density": {"method": "It's an input.", "g_per_cm3": 2.51}, "pressure": {"method": "The static pressure at that density, in r²SCAN+rVV10 by our DFT code.", "known_error": "It was within 1.5 GPa of VASP's in 19 films. It depends on the quench, and isn't a prediction of a deposited film's stress.", "gpa": -2.0}, "thermal_conductivity": {"method": "Calculated by the harmonic theory of Allen and Feldman, in r²SCAN+rVV10 without spin, by our plane-wave PAW DFT code. That relaxed the cell's atoms again at its volume, to 0.003 eV/Å, and found its force constants by perturbation theory, at 500 eV and the k-point (¼, ¼, ¼). They were interpolated to 4×4×4 wavevectors. The long-ranged forces of the Born charges are left out in this cell, where the filled and empty levels at that k-point, which may be a defect's, lie within 0.5 eV, and the levels there are smeared by 0.05 eV. A mode's diffusivity sums its couplings to the others by the heat flux, and we gave that sum's delta function a Gaussian's standard deviation of 1.3 meV, which is four spacings of the lower half of the modes. The modes have Bose–Einstein statistics, and the structure is frozen at every temperature. Anharmonicity, the long free paths of sound waves, any electrons' heat and a film's interfaces are left out.", "known_error": "It failed its check, and can read far too low. For 17 films of silicon nitride, silicon and carbon at room temperature, it gave a median 0.7 of the measured value, and 0.4 to 1.0 for eight in ten. It told them apart no better than one constant does. Hydrogenated silicon came out at a third of the measured value, and a bulk diamond-like carbon at under a tenth. Three carbon films read 0.8 to 1.5 at room temperature, and 0.4 to 0.9 at 100 K.", "cautions": ["Some of these results are doubtful; see the notes after them."], "at_300_k_w_per_m_k": 0.762, "along_x_y_and_z_at_300_k_w_per_m_k": [0.806, 0.769, 0.711], "by_temperature_w_per_m_k": {"100 K": 0.414, "150 K": 0.572, "200 K": 0.667, "250 K": 0.725, "300 K": 0.762, "400 K": 0.803, "500 K": 0.825, "600 K": 0.837}, "notes_on_the_results": {"cautions": ["In this cell, halving or doubling the Gaussian changes the value at 100 K by 13%."]}}, "run_times": ["r²SCAN+rVV10 relaxation, perturbation theory and Allen–Feldman sums in our DFT code (100 atoms): 479 s on 16 vCPUs (AMD EPYC)."]}